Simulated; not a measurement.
{"formula": "CdTeO3", "space_group": "Pnma", "property": "relaxed structure and ground state", "method": {"name": "PBE0", "program": "dft", "in_general": "The crystal is relaxed with density functional theory in a plane-wave PAW code, using PBE0, a hybrid functional with a quarter of exact exchange, with spin. DFT starts from a learned potential's guess (PET-MAD or PET-OMat) where that lies near the starting structure, and from the starting structure too where the guess goes far. A few collinear magnetic orders are tried wherever a moment survives, and the relaxation keeps the starting symmetry unless such an order lowers it. All this is at 0 K, for perfectly ordered crystals, without zero-point energy, spin–orbit coupling, a Hubbard U or long-range dispersion forces. Here r²SCAN relaxes each crystal first and searches its magnetic orders. PBE0 then relaxes it again on a coarser k-mesh, and its energy is corrected to the usual mesh by the change that r²SCAN shows between the two. In HSE06, where we tested it, that leaves an error of about 2 meV per atom in an insulator, and up to 20 in a metal. Where both functionals give a crystal no moments and a gap of over 0.15 eV, and r²SCAN shows that the coarser mesh displaces its structure, that is corrected in the same way.", "caveats": ["Here k is in the reciprocal axes of the conventional cell. PBE0 is meant for wide gaps. In our tests, those that it put under 5 eV were 0.5 eV too wide on average, though ZnO's and AgCl's were a little too narrow."]}, "values": {"volume_Å3_per_atom": 15.27, "density_g_per_cm3": 6.26, "formation_energy_eV_per_atom": -1.099, "band_gap_eV": 4.56, "least_direct_gap_eV": 4.66, "magnetic_order": "none"}, "structure": {"cell": {"a": 7.564, "b": 14.532, "c": 11.117}, "sites": [["Cd", "8d", 0.0296, 0.0003, 0.235], ["Cd", "8d", 0.2121, 0.1325, 0.9794], ["Te", "4c", 0.1872, 0.25, 0.2307], ["Te", "4c", 0.4329, 0.25, 0.7311], ["Te", "8d", 0.1953, 0.0836, 0.5017], ["O", "4c", 0.1568, 0.25, 0.8546], ["O", "4c", 0.3396, 0.25, 0.0984], ["O", "8d", 0.0089, 0.6505, 0.3317], ["O", "8d", 0.0542, 0.1516, 0.1721], ["O", "8d", 0.0861, 0.5948, 0.0783], ["O", "8d", 0.1338, 0.5218, 0.5898], ["O", "8d", 0.2358, 0.5074, 0.8698]], "relaxed_in": "PBE0", "starting_structure": "a measured one from the Crystallography Open Database", "before_relaxation": {"space_group": "Pnma", "cell": {"a": 7.458, "b": 14.522, "c": 11.046}, "sites": [["Cd", "8d", 0.0352, 0.0007, 0.2329], ["Cd", "8d", 0.2169, 0.133, 0.98], ["Te", "4c", 0.1909, 0.25, 0.2336], ["Te", "4c", 0.4254, 0.25, 0.7301], ["Te", "8d", 0.194, 0.085, 0.5002], ["O", "4c", 0.16, 0.25, 0.8448], ["O", "4c", 0.3478, 0.25, 0.0982], ["O", "8d", 0.0145, 0.6492, 0.3335], ["O", "8d", 0.0596, 0.1525, 0.1743], ["O", "8d", 0.0875, 0.5951, 0.074], ["O", "8d", 0.1376, 0.5192, 0.5932], ["O", "8d", 0.2314, 0.508, 0.8686]]}}, "measured": ["Measured at 293 K: a = 7.458 Å, b = 14.522 Å and c = 11.046 Å (Poupon et al., Dalton Transactions, 2017; COD 7041643). The relaxed volume is 2.1% larger. In the measured cell, the relaxed fractional coordinates put every atom within 0.12 Å of its measured place."], "notes_on_the_results": {"notes": ["Relaxed CdTeO₃: space group Pnma, 80 atoms in the primitive cell, 15.27 Å³ per atom, 6.26 g/cm³", "Neighbours: Cd1 has 6 O at 2.27 to 2.45 Å. Cd2 has 7 O at 2.24 to 2.69 Å. Te1 and Te3 have 3 O at 1.87 to 1.91 Å [TeO₃ trigonal pyramid]. Te2 has 3 O (2 at 1.88 and 1 at 1.94 Å) [TeO₃ trigonal pyramid]. O1, O2, O4, O5 and O6 have 1 Te at 1.87 to 1.94 Å and 2 Cd at 2.24 to 2.47 Å. O3 has 1 Te at 1.88 Å and 2 Cd at 2.45 and 2.69 Å. O7 has 1 Te at 1.91 Å and 3 Cd (2 at 2.32 and 1 at 2.38 Å). The shortest Cd–Cd distance is 3.42 Å.", "Formation energy: −1.099 eV per atom, from hcp Cd (space group P6_3/mmc), trigonal Te (space group P3_121) and O₂ molecules.", "Magnetism: no moments.", "r²SCAN had relaxed the crystal to 15.12 Å³ per atom.", "Band gap (PBE0): 4.56 eV, indirect, from Γ to a point near k = (0.29, 0, 0). At their nearest, the two edges' k-points lie 0.24 Å⁻¹ apart. The least direct gap is 4.66 eV, at a point near k = (0.19, 0, 0). On this structure r²SCAN's gap is 3.07 eV, and its least direct gap is 3.16 eV. Here k is in the reciprocal axes of the conventional cell. PBE0 is meant for wide gaps. In our tests, those that it put under 5 eV were 0.5 eV too wide on average, though ZnO's and AgCl's were a little too narrow."]}, "run_times": {"this_calculation": ["The learned potential PET-MAD, first guess at the structure, which DFT may not use (80 atoms): 26 s on 4 vCPUs (AMD EPYC).", "r²SCAN single point, 3 runs (80 atoms): from 27 s to 50 s (both of those: 36 k-points) on 16 vCPUs, summing to 1.8 min.", "r²SCAN single point (80 atoms, 4 k-points): 30 s on 4 vCPUs (AMD EPYC).", "r²SCAN relaxation (80 atoms, 12 k-points, 8 steps): 41 s on 16 vCPUs (AMD EPYC).", "PBE0 relaxation (80 atoms, 4 k-points, 9 steps): 6.6 min on 32 vCPUs (Intel Xeon).", "r²SCAN single point with band energies, 4 runs (80 atoms, 12 k-points): from 24 s (bands at 8 k-points) to 73 s (bands at 53 k-points) on 16 vCPUs, summing to 3.2 min.", "PBE0 single point with band energies (80 atoms, 4 k-points, bands at 3 k-points): 86 s on 32 vCPUs (AMD EPYC).", "Together these used 5.8 vCPU-hours."]}}